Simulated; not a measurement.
{"formula": "Ca2BiO2(AsO4)", "space_group": "Cmc2_1", "property": "elastic stiffness", "method": {"name": "r²SCAN, from the stresses under strains of about 1% with the atoms relaxed, at 0 K", "program": "dft", "known_error": "In our tests of r²SCAN on semiconductors and insulators without moments, the bulk modulus was typically 6% from the measured one (167 crystals), and the shear modulus 4%, mostly too high (57)."}, "notes": ["The constants are the independent ones, in Voigt's notation, with x along a and y in the plane of a and b.", "The first three moduli are a polycrystal's, as Hill's means of Reuss's and Voigt's bounds, and they give the sound speeds and the Debye temperature. The hydrostatic bulk modulus is a single crystal's, in the limit of zero pressure. The minimum conductivity is Cahill's estimate of what vibrations alone would carry in the same solid fully disordered, at high temperature, and isn't the crystal's.", "An elastically stable crystal can still have unstable vibrations.", "The values leave out spin–orbit coupling.", "The remaining notes are on the crystal's structure and ground state.", "With spin–orbit coupling a gap in r²SCAN is usually too narrow, so it needn't be nearer the real one than the gap without."], "values": {"bulk_modulus_GPa": 70.9, "shear_modulus_GPa": 32.3, "young_modulus_GPa": 84.1, "poisson_ratio": 0.3, "elastically_stable": true, "elastic_constants_GPa": {"C11": 137, "C12": 28.8, "C13": 53.9, "C22": 88.9, "C23": 53.3, "C33": 184, "C44": 35.8, "C55": 36.0, "C66": 14.6}, "density_g_per_cm3": 5.2, "hydrostatic_bulk_modulus_GPa": 66.0, "bulk_modulus_bounds_GPa": [66.0, 75.8], "shear_modulus_bounds_GPa": [29.0, 35.6], "universal_anisotropy_index": 1.3, "bulk_over_shear_modulus": 2.2, "young_moduli_along_x_y_z_GPa": [119, 72.0, 142], "linear_compressibilities_along_x_y_z_per_TPa": [4.89, 8.79, 1.45], "longitudinal_sound_speed_km_per_s": 4.68, "transverse_sound_speed_km_per_s": 2.49, "mean_sound_speed_km_per_s": 2.78, "debye_temperature_K": 338, "minimum_lattice_thermal_conductivity_W_per_m_K": 0.9}, "structure": {"cell": {"a": 8.872, "b": 11.927, "c": 5.553}, "sites": [["Ca", "8b", 0.1973, 0.1061, 0], ["Bi", "4a", 0, 0.4099, 0.0096], ["As", "4a", 0, 0.1821, 0.4561], ["O", "4a", 0, 0.0522, 0.3276], ["O", "4a", 0, 0.1823, 0.7599], ["O", "8b", 0.1523, 0.4977, 0.7498], ["O", "8b", 0.1566, 0.2447, 0.344]], "relaxed_in": "r²SCAN", "starting_structure": "a measured one from the Crystallography Open Database"}, "ground_state": {"method": "r²SCAN", "program": "dft", "energy_above_hull_meV_per_atom": 0, "magnetic_order": "none"}, "notes_on_the_results": {"notes": ["The remaining notes are on the crystal's structure and ground state.", "Without spin–orbit coupling, a wide gap in r²SCAN of an oxide of Bi is typically within about 10% of the measured edge of absorption."]}, "run_times": {"this_property": ["r²SCAN relaxation in a fixed cell for the elastic constants, 7 runs (20 atoms, 72 k-points): from 16 s (3 steps) to 39 s (6 steps) on 16 vCPUs (AMD EPYC), summing to 3.7 min."]}}